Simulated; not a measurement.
{"formula": "BaAgAmS3", "space_group": "C2/m", "property": "plasma frequency and Fermi velocity", "method": {"name": "r²SCAN+rVV10", "program": "The DFT code and BoltzTraP2 26.3.1", "known_error": "In our tests on 28 metals, its plasma frequencies missed the measured ones by 13% in the median and were mostly too high, most of all in the magnets Fe and FeSn, at 1.7 and 2.6 times the measured."}, "notes": ["BoltzTraP2 interpolated the bands from 557 irreducible k-points. The sums over the Fermi surface are at 300 K, without spin–orbit coupling. The plasma frequency is Drude's, unscreened. All electrons are taken to have one mean free path λ, which isn't calculated. Correlations that make electrons heavier are left out.", "In reality an actinide's 5f bands are much changed by spin–orbit coupling and by correlation, which are left out, so these figures are only a rough guide wherever those bands reach the Fermi level.", "These are the figures of the magnetic order that is given, and can change much with that order.", "The remaining notes are on the crystal's structure and ground state.", "Nearly all the compounds of Am from which the hull is built are copies of like elements' compounds, so a missing competing phase is likelier than usual.", "A partly filled 5f shell has several states in r²SCAN, and a calculation can end in one that is up to 0.1 eV per atom above the lowest, with another gap and another ranking of the magnetic orders. In our tests against measurement, r²SCAN bound trivalent americium too weakly, by about 0.8 eV for each Am atom, and tetravalent by 0.4. So it can make americium divalent where it really isn't.", "The ground state's moments on americium are the spins alone, without the orbital moments that spin–orbit coupling brings. In trivalent americium, the usual kind, the orbital moment cancels the spin, so americium may really have no moment.", "r²SCAN puts the filled 5f levels of americium too high and the empty ones too low, which can close a gap, and then makes its magnetic order unreliable.", "r²SCAN+rVV10 can give a metal moments that are too large, or that the real one lacks, and can choose the wrong order."], "caution": "The crystal's structure or ground state is in some doubt; see the notes after the results.", "structure": {"cell": {"a": 17.506, "b": 4.127, "c": 8.537, "beta": 104.11}, "sites": [["Ag", "4i", 0.0144, 0, 0.7051], ["Ba", "4i", 0.365, 0, 0.9328], ["Am", "4i", 0.3367, 0, 0.4183], ["S", "2a", 0, 0, 0], ["S", "2d", 0, 0.5, 0.5], ["S", "4i", 0.1731, 0, 0.3647], ["S", "4i", 0.1745, 0, 0.807]], "relaxed_in": "r²SCAN+rVV10", "starting_structure": "a guess, made by putting other elements into another crystal's structure, with its cell estimated from like compounds, by learned potentials and a fit to DFT's volumes"}, "values": {"plasma_frequency_eV": 1.1, "rms_fermi_velocity_1e5_m_per_s": 1.84, "resistivity_times_mean_free_path_1e-16_ohm_m2": 79.7, "lowest_plasma_frequency_eV": 0.38, "highest_plasma_frequency_eV": 1.65, "resistivity_times_mean_free_path_along_best_axis_1e-16_ohm_m2": 36.3, "resistivity_times_mean_free_path_along_worst_axis_1e-16_ohm_m2": 578, "spin_polarisation_of_current_percent": 100}, "ground_state": {"method": "r²SCAN+rVV10", "program": "dft", "energy_above_hull_meV_per_atom": 21, "magnetic_order": "ferromagnetic", "kind_of_order_is_decided_in_this_method": false}, "notes_on_the_results": {"notes": ["The plasma frequency is 1.65 eV along b, 0.86 at 2° from a and 0.38 at 2° from the normal to the ab plane, with a root mean square of 1.10.", "The resistivity times λ is 36.3 × 10⁻¹⁶ Ω m² along b, 120 at 2° from a and 578 at 2° from the normal to the ab plane, with a harmonic mean of 79.7.", "The mean plasma frequency is 1.10 eV for the majority spin and 0.00 eV for the minority spin, which add in squares. In these sums the two spins have 0.34 and 0.00 states per eV and atom. With one relaxation time, the current's spin polarisation is 100%, in favour of the majority spin.", "The remaining notes are on the crystal's structure and ground state.", "The crystal lies 21 meV per atom above another structure of this formula, one built by analogy with a form of BaNdAgS₃, in space group Cmcm.", "The magnetic order is undecided, since the lowest states are too close to rank with confidence.", "Spin–orbit coupling takes the ground state's density of states at the Fermi level from 0.36 to 0.44 per eV per atom."]}, "run_times": {"this_property": ["r²SCAN+rVV10 single point with band energies, 6 runs (12 atoms, 288 k-points, spin-polarised): from 92 s (bands at 85 k-points) to 3.7 min (bands at 320 k-points) on 16 vCPUs (Intel Xeon), summing to 17 min.", "BoltzTraP2, band interpolation and Boltzmann transport, 3 runs (12 atoms, 8 bands): from 5 s (85 irreducible k-points) to 5 s (557 irreducible k-points) on 4 vCPUs (AMD EPYC), summing to 15 s.", "Together these used 4.5 vCPU-hours."]}}